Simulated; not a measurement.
{"formula": "LaOF", "space_group": "P4/nmm", "property": "relaxed structure and formation energy", "method": {"name": "r²SCAN", "program": "dft", "known_error": "On oxides and halides in our tests, it missed measured formation enthalpies by 0.07 eV per atom and volumes by 1% on average. Its competing phases and elements may have used any of our builds. Put on one zero, their energies agreed within 0.13 meV per atom in nine of ten, but about one magnetic run in fifty ended in another state."}, "notes": ["A learned potential took the relaxation's first steps, and DFT finished it. No distortion of lower symmetry was looked for, except any that an order of spins or orbitals brings, so the crystal may be unstable against one.", "The hull is built from a list of measured and predicted phases of these elements, in the same method. Most of those were relaxed by a learned potential and then loosely by DFT, which in a few left the potential's cell as it was.", "The formation energy is relative to double hcp La, O₂ molecules and F₂ molecules.", "The gap in r²SCAN is typically 20 to 30% too narrow, by our tests."], "caution": "Some of these results are doubtful; see the notes after them.", "values": {"formation_energy_eV_per_atom": -4.158, "energy_above_hull_meV_per_atom": 0, "cohesive_energy_eV_per_atom": 6.71, "band_gap_eV": 5.05, "gap_is_direct": false, "least_direct_gap_eV": 5.13, "density_g_per_cm3": 5.97, "volume_Å3_per_atom": 16.14, "magnetic_order": "none", "dimensions_of_bonding": 3, "is_polar": false, "nearest_neighbours_Å": {"La–O": 2.39, "La–F": 2.63}, "neighbours": {"La": "4 O at 2.39 Å and 4 F at 2.63 Å [LaO₄F₄ cube]", "O": "4 La at 2.39 Å", "F": "4 La at 2.63 Å"}, "shortest_distances_of_other_pairs_Å": {"La–La": 3.82}, "lowest_mixture_of_other_formulas": [{"formula": "La5O4F7", "space_group": "C2", "share_of_atoms": 0.762, "formation_energy_eV_per_atom": -4.23, "structure_is_by_analogy": true}, {"formula": "La2O3", "space_group": "P-3m1", "share_of_atoms": 0.238, "formation_energy_eV_per_atom": -3.683, "structure_is_from": "the Materials Project"}], "energy_above_that_mixture_meV_per_atom": -58}, "measured": ["Measured on LaOF (phase not stated): density 6.02 g/cm³.", "Measured on LaOF (R-3m): formation enthalpy -1211 kJ/mol, or -4.184 eV/atom (powder, 298 K, oxide melt drop solution calorimetry).", "Measured on LaOF (R-3m): formation enthalpy -1211 kJ/mol (powder, 298 K, oxide melt drop solution calorimetry).", "Measured: volume 16.32 Å³/atom (diffraction)."], "structure": {"origin_choice": 2, "cell": {"a": 4.077, "c": 5.826}, "sites": [["La", "2c", 0.25, 0.25, 0.2156], ["O", "2a", 0.75, 0.25, 0], ["F", "2b", 0.75, 0.25, 0.5]], "relaxed_in": "r²SCAN", "before_relaxation": {"source": "a guess, made by putting other elements into another crystal's structure, and relaxing or resizing it with learned potentials", "space_group": "P2_1/c", "cell": {"a": 5.822, "b": 5.779, "c": 5.782, "beta": 92.72}, "sites": [["La", "4e", 0.2144, 0.0054, 0.2538], ["O", "4e", 0.0011, 0.7489, 0.4954], ["F", "4e", 0.4984, 0.2411, 0.9866]]}}, "notes_on_the_results": {"notes": ["The crystal's relaxation began in space group P2_1/c with 12 atoms in the primitive cell, and ended within 0.03 Å of the higher symmetry of space group P4/nmm.", "Through its 4 O and 4 F, La shares edges with 12 La.", "Another structure of this formula, one from the Materials Project in space group R-3m, is level with the crystal, and has nearly the same volume.", "The relaxed crystal is itself among the listed phases, one from the Materials Project, and the Materials Project or the COD lists a sample in that entry's space group, which needn't be the relaxed crystal's.", "No moments survive from a start with parallel spins.", "The band gap is indirect, from a point near k = (0.27, 0.27, 0.48) to a point near k = (0.43, 0.43, 0.5). The least direct gap lies at a point near k = (0.35, 0.35, 0.5). Here k is in the reciprocal axes of the conventional cell."]}, "run_times": {"relaxation_and_ground_state": ["The learned potential PET-MAD, first guess at the structure, which DFT may not use (12 atoms): 14 s on 4 vCPUs (AMD EPYC).", "r²SCAN single point, 3 runs: from 7 s (6 atoms, 392 k-points) to 15 s (12 atoms, 48 k-points, spin-polarised) on 4 vCPUs (AMD EPYC), summing to 31 s.", "r²SCAN relaxation, 2 runs: 8 s (6 atoms, 96 k-points, 2 steps) and 15 s (12 atoms, 48 k-points, 6 steps) on 4 vCPUs (AMD EPYC).", "r²SCAN relaxation (12 atoms, 200 k-points, 2 steps): 8 s on 16 vCPUs (AMD EPYC).", "r²SCAN single point with band energies, 3 runs (6 atoms, 96 k-points): from 7 s (bands at 29 k-points) to 9 s (bands at 80 k-points) on 4 vCPUs (AMD EPYC), summing to 23 s.", "Together these used 8.2 vCPU-minutes."]}}